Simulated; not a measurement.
{"formula": "CuInAl4S8", "space_group": "R3m", "property": "electronic permittivity and Born charges", "method": {"name": "HSE06 perturbation theory, with the ions held, on the structure from r²SCAN", "program": "dft", "known_error": "In our tests of HSE06 on 19 crystals without moments, the electronic permittivity was typically 2% from the measured one, and at worst 35% too low."}, "notes": ["The indices and the reflectance, at normal incidence, hold well below the gap and above the vibrations, and the polarisability is by Clausius and Mossotti's relation. A single permittivity is a mean over directions, and the single index and the reflectance follow from the mean electronic permittivity. The principal indices are listed lowest first, and the birefringence is their spread.", "Tensors have x along a and y in the plane of a and b, and a Born tensor is that of the atom at its site's listed position, with a row for each direction of the field. An element's sites are numbered in the structure's order.", "The structure's stability wasn't tested in HSE06.", "The remaining notes are on the crystal's structure and ground state.", "r²SCAN puts Cu's and Ag's filled d levels too high, so such a compound's gap is typically 0.6 to 1.1 eV too narrow, and can close."], "caution": "Some of these results are doubtful; see the notes after them.", "values": {"electronic_permittivity": 6.04, "refractive_index": 2.46, "principal_refractive_indices": [2.451, 2.451, 2.472], "birefringence": 0.021, "reflectance_below_the_gap": 0.178, "electronic_polarisability_Å3_per_formula_unit": 38.8, "electronic_permittivity_tensor": [[6.01, 0, 0], [0, 6.01, 0], [0, 0, 6.11]], "born_charges_e": [{"site": "Cu", "mean": 0.69, "tensor": [[0.64, 0, 0], [0, 0.64, 0], [0, 0, 0.78]]}, {"site": "In", "mean": 3.41, "tensor": [[3.08, 0, 0], [0, 3.08, 0], [0, 0, 4.06]]}, {"site": "Al1", "mean": 3.12, "tensor": [[3.1, 0, 0], [0, 3.1, 0], [0, 0, 3.16]]}, {"site": "Al2", "mean": 3.13, "tensor": [[3.43, -0.29, -0.22], [-0.29, 3.09, 0.12], [-0.24, 0.14, 2.88]]}, {"site": "S1", "mean": -1.91, "tensor": [[-1.9, 0, 0], [0, -1.9, 0], [0, 0, -1.91]]}, {"site": "S2", "mean": -2.23, "tensor": [[-1.86, 0, 0], [0, -1.86, 0], [0, 0, -2.97]]}, {"site": "S3", "mean": -2.25, "tensor": [[-2.6, 0.4, 0.37], [0.4, -2.14, -0.22], [0.31, -0.18, -1.99]]}, {"site": "S4", "mean": -1.91, "tensor": [[-1.89, -0.03, -0.04], [-0.03, -1.92, 0.02], [0.02, -0.01, -1.93]]}]}, "structure": {"cell": {"a": 7.128, "c": 17.661}, "sites": [["Cu", "3a", 0, 0, 0], ["In", "3a", 0, 0, 0.3699], ["Al", "3a", 0, 0, 0.7504], ["Al", "9b", 0.1571, 0.8429, 0.21], ["S", "3a", 0, 0, 0.1311], ["S", "3a", 0, 0, 0.6179], ["S", "9b", 0.1605, 0.8395, 0.4658], ["S", "9b", 0.1705, 0.8295, 0.9499]], "relaxed_in": "r²SCAN", "starting_structure": "a calculated one from the Materials Project"}, "ground_state": {"method": "r²SCAN", "program": "dft", "energy_above_hull_meV_per_atom": 29, "magnetic_order": "none"}, "notes_on_the_results": {"notes": ["Those differ slightly, which adds to the error of any difference between the runs, and can by itself fail a check.", "The field's k-mesh was a little too coarse. So HSE06's response is corrected by two thirds of the change that r²SCAN shows from that mesh to a converged one, since HSE06's electronic permittivity changed by about that share in our tests. Uncorrected, the mean electronic permittivity is 5.92.", "Where the gap without exact exchange is narrow or closed, as it is here, HSE06's electronic permittivity can be far off."]}, "run_times": {"this_property": ["HSE06 single point (14 atoms, 3×3×3 k-mesh): 19 s on 16 vCPUs (Intel Xeon).", "HSE06 DFPT permittivity and Born charges with their ground state (14 atoms, 3×3×3 k-mesh): 7.3 min on 16 vCPUs (Intel Xeon).", "r²SCAN DFPT permittivity and Born charges with their ground state (14 atoms, 3×3×3 k-mesh): 36 s on 16 vCPUs (Intel Xeon).", "r²SCAN DFPT permittivity and Born charges with their ground state (14 atoms, 108 k-points, further k-points of its own for the field's response): 26 s on 16 vCPUs (AMD EPYC).", "Together these used 2.3 vCPU-hours."]}}